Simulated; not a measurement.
{"formula": "La2CuO4", "space_group": "I4/mmm", "property": "dielectric response", "method": {"name": "PBEsol+U (U = 7 eV on Cu) perturbation theory, at 0 K, in its magnetic order and averaged over that order's domains", "program": "dft", "known_error": "In our tests of PBEsol on magnetic insulators, nearly all with a U, the electronic permittivity was typically 17% above the measured one (17 crystals, whose mean errors ran from 5 to 40%), and the static one typically 15% off, mostly too high, and at worst by about 43% (19, many measured at room temperature)."}, "notes": ["The indices and the reflectance, at normal incidence, hold well below the gap and above the vibrations, and the polarisability is by Clausius and Mossotti's relation. A single permittivity is a mean over directions, and the single index and the reflectance follow from the mean electronic permittivity. The principal indices are listed lowest first, and the birefringence is their spread.", "Tensors have x along a and y in the plane of a and b, and a Born tensor is that of the atom at its site's listed position, with a row for each direction of the field. An element's sites are numbered in the structure's order.", "The listed frequencies are harmonic, at Γ and transverse, with each degenerate set given once. Stability away from Γ wasn't calculated.", "The remaining notes are on the crystal's structure and ground state.", "r²SCAN can choose the wrong magnetic order, or give one to a crystal that really has none."], "caution": "Some of these results are doubtful; see the notes after them.", "values": {"static_permittivity": 20.2, "electronic_permittivity": 7.42, "ionic_permittivity": 12.8, "refractive_index": 2.72, "principal_refractive_indices": [2.207, 2.948, 2.948], "birefringence": 0.74, "reflectance_below_the_gap": 0.214, "electronic_polarisability_Å3_per_formula_unit": 16.0, "static_permittivity_tensor": [[21.8, 0, 0], [0, 21.8, 0], [0, 0, 17.1]], "electronic_permittivity_tensor": [[8.69, 0, 0], [0, 8.69, 0], [0, 0, 4.87]], "born_charges_e": [{"site": "La", "mean": 4.07, "tensor": [[4.06, 0, 0], [0, 4.06, 0], [0, 0, 4.1]]}, {"site": "Cu", "mean": 2.11, "tensor": [[2.87, 0, 0], [0, 2.87, 0], [0, 0, 0.59]]}, {"site": "O1", "mean": -2.41, "tensor": [[-1.94, 0, 0], [0, -3.28, 0], [0, 0, -2.01]]}, {"site": "O2", "mean": -2.71, "tensor": [[-2.88, 0, 0], [0, -2.88, 0], [0, 0, -2.38]]}], "infrared_active_frequencies_cm-1": [127, 128, 246, 261, 320, 459, 486], "permittivity_that_each_adds": [0.71, 1.13, 3.19, 4.54, 1.89, 1.18, 0.17], "other_optical_frequencies_cm-1": [126, 229, 236, 300, 451], "highest_polar_longitudinal_frequency_cm-1": 538}, "measured": ["Measured on La2CuO4 (Cmce): electronic permittivity 5.", "Measured on La2CuO4 (Cmce): highest zone-centre phonon 684 cm⁻¹ (10 K, infrared reflectance with Kramers-Kronig analysis).", "Measured on La2CuO4 (Cmce): static permittivity 30."], "structure": {"cell": {"a": 3.991, "c": 12.625}, "sites": [["La", "4e", 0, 0, 0.3515], ["Cu", "2a", 0, 0, 0], ["O", "4c", 0, 0.5, 0], ["O", "4d", 0, 0.5, 0.25]], "relaxed_in": "r²SCAN", "starting_structure": "a calculated one from the Materials Project"}, "ground_state": {"method": "r²SCAN", "program": "dft", "energy_above_hull_meV_per_atom": 0, "magnetic_order": "antiferromagnetic"}, "notes_on_the_results": {"notes": ["Perturbation theory here doesn't take r²SCAN with spin, so the crystal was relaxed again in PBEsol+U, with a U of 7 eV on Cu. These results are for that crystal, and the structure that is given is the one from which it began. The new cell is 2.0% smaller, and its gap on the k-mesh is 0.13 eV.", "Of the 12.8 that the ions add to the mean permittivity, 4.54 comes from the vibration at 261 cm⁻¹ (kinetic energy 83% O and 15% Cu), 3.19 from that at 246 cm⁻¹ (84% O) and 1.89 from that at 320 cm⁻¹ (88% O). The lowest vibration that adds 0.1 or more is at 127 cm⁻¹ (75% Cu and 21% La), and adds 0.71. The polar vibrations' mean frequency, weighted by what each adds and taken over inverse squares, is 223 cm⁻¹.", "The lowest optical vibration's kinetic energy is 100% La, and the highest one's 97% O.", "With so narrow a gap the electronic permittivity can be far off.", "Whether it has a gap depends on its magnetic state, since it is a metal in at least one other that was tried.", "The structure's symmetry forbids piezoelectricity.", "A separate calculation in HSE06, on the structure that is given, gave a mean electronic permittivity of 4.75. HSE06 was usually the nearer to measurement in our tests on magnets, so this record's electronic permittivity and indices may be too high by more than its known error says. But with so narrow a gap HSE06's can be far off too.", "The remaining notes are on the crystal's structure and ground state.", "Without a U, the gap in r²SCAN of a compound with moments on an open d shell can be several times too narrow."]}, "run_times": {"this_property": ["PBEsol+U single point, 6 runs (14 atoms, spin-polarised): from 8 s (36 k-points, light settings) to 1.8 min (288 k-points) on 4 vCPUs (AMD EPYC), summing to 3.6 min.", "PBEsol+U search for the lowest filling of the orbitals, 2 runs (14 atoms, 3×3×3 k-mesh, spin-polarised, light settings): 6 s each on 4 vCPUs (AMD EPYC).", "PBEsol+U relaxation (14 atoms, 96 k-points, spin-polarised, 7 steps): 47 s on 16 vCPUs (AMD EPYC).", "PBEsol+U single point with band energies, 3 runs (14 atoms, 200 k-points, spin-polarised): from 8 s (bands at 42 k-points) to 29 s (bands at 128 k-points) on 16 vCPUs (AMD EPYC), summing to 56 s.", "PBEsol+U DFPT Γ-point phonons, permittivity and Born charges with their ground state (14 atoms, 200 k-points, 800-point k-mesh for the field's response in a reduced basis, spin-polarised): 19 min on 16 vCPUs (Intel Xeon).", "Together these used 5.9 vCPU-hours."]}}